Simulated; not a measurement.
{"material": "amorphous Hf₅₉Al₂₄Ta₁₇ oxide", "nominal_atomic_percent": {"Al": 8.09, "Hf": 19.9, "O": 66.27, "Ta": 5.73}, "how_its_cells_were_made": "The learned potential PET-MAD-S 1.6 cooled 6 melts of about 101 atoms (starting temperature 4000 to 4400 K) at 87 to 97 K/ps, with its pressure corrected to DFT's, to 45% of their starting temperature, and then to 300 K in a few ps. VASP, in r²SCAN+rVV10 without spin, then relaxed each glass's atoms and volume at 0 K. Springs kept the hot anions from pairing. So fast a quench leaves more disorder than a real glass has, and the composition may really crystallise or unmix.", "cell": "Number 2 of 6. One cell's values scatter about the glass's.", "atoms_in_the_cell": {"Al": 8, "Hf": 20, "O": 67, "Ta": 6}, "structure": {"method": "A learned potential's quench, last relaxed in r²SCAN+rVV10 by our DFT code.", "cubic_cell_side_angstrom": 10.826, "positions_angstrom": {"Al": [[9.05, 0.42, 6.15], [0.22, 8.88, 6.18], [9.05, 7.87, 0.59], [7.91, 0.5, 3.43], [9.03, 3.34, 7.6], [8.01, 1.43, 10.04], [10.46, 0.82, 8.28], [1.36, 2.66, 0.77]], "Hf": [[6.31, 7.04, 9.29], [6.39, 2.23, 5.4], [6.97, 7.81, 3.33], [3.11, 7.11, 9.05], [9.8, 6.24, 3.72], [3.53, 10.73, 5.21], [6.42, 10.14, 0.89], [1.21, 3.71, 4.35], [9.01, 2.86, 2.22], [9.9, 10.82, 0.88], [6.1, 8.12, 6.4], [4.0, 1.85, 2.53], [1.75, 7.57, 4.1], [5.81, 4.57, 0.65], [0.63, 0.14, 3.83], [1.87, 3.59, 8.38], [9.07, 8.95, 8.73], [4.34, 7.51, 1.33], [0.34, 5.99, 6.77], [4.57, 5.1, 3.7]], "O": [[10.2, 5.23, 0.45], [1.49, 7.54, 6.27], [2.61, 0.66, 3.51], [9.84, 4.76, 8.36], [0.82, 5.69, 4.71], [0.62, 6.64, 2.37], [5.37, 8.75, 2.47], [7.8, 5.86, 3.81], [3.36, 8.57, 10.68], [1.57, 4.0, 10.42], [7.55, 9.85, 2.6], [8.43, 2.97, 9.28], [3.19, 5.71, 1.69], [10.53, 8.65, 10.81], [2.6, 8.37, 2.24], [2.62, 8.88, 8.28], [3.88, 0.43, 9.41], [1.9, 5.7, 8.25], [9.74, 1.85, 7.03], [4.87, 1.32, 4.55], [6.93, 5.18, 9.8], [7.84, 3.57, 6.36], [8.09, 1.15, 0.96], [1.3, 3.85, 2.15], [5.05, 3.61, 2.23], [7.17, 8.57, 8.21], [5.97, 8.29, 0.04], [9.94, 4.14, 3.39], [0.55, 9.94, 2.02], [1.59, 6.94, 10.62], [5.45, 3.0, 10.35], [6.5, 0.58, 9.8], [4.8, 7.33, 7.99], [1.11, 1.71, 8.75], [10.28, 10.34, 5.39], [2.81, 1.84, 1.0], [10.51, 7.95, 4.54], [4.77, 9.36, 5.72], [4.6, 6.14, 10.36], [7.0, 6.22, 7.24], [7.54, 8.51, 5.09], [7.65, 0.59, 5.18], [7.9, 4.05, 0.93], [3.71, 3.06, 8.31], [3.37, 6.52, 4.23], [10.07, 7.83, 7.44], [8.33, 9.45, 0.11], [3.17, 3.6, 4.05], [9.32, 5.68, 5.77], [5.74, 6.14, 2.15], [0.48, 1.95, 4.54], [1.03, 3.94, 6.54], [1.81, 9.55, 4.87], [5.85, 4.14, 5.01], [8.59, 6.95, 9.96], [8.74, 10.49, 7.64], [8.72, 7.4, 2.2], [7.5, 2.27, 3.41], [10.57, 2.01, 0.96], [9.57, 0.54, 9.76], [9.59, 0.74, 2.92], [1.47, 10.44, 10.44], [5.27, 0.63, 1.72], [2.84, 0.59, 6.89], [5.95, 1.78, 7.31], [5.82, 6.65, 4.95], [0.45, 10.14, 7.8]], "Ta": [[7.37, 5.36, 5.65], [1.42, 5.46, 1.08], [2.27, 10.65, 8.57], [8.84, 4.91, 10.08], [1.58, 8.84, 0.64], [5.06, 1.8, 8.97]]}}, "density": {"method": "The volume that VASP's r²SCAN+rVV10 gave after the learned potential's quench.", "known_error": "It was 4% from the measured density (root mean square) in 45 oxide glasses and dense films.", "g_per_cm3": 7.78}, "thermal_conductivity": {"method": "Calculated by the harmonic theory of Allen and Feldman, in r²SCAN+rVV10 without spin, by our plane-wave PAW DFT code. That relaxed the cell's atoms again at its volume, to 0.003 eV/Å, and found its force constants by perturbation theory, at 500 eV and Γ. They were interpolated to 4×4×4 wavevectors, with the long-ranged forces of the Born charges. A mode's diffusivity sums its couplings to the others by the heat flux, and we gave that sum's delta function a Gaussian's standard deviation of 1.2 meV, which is four spacings of the lower half of the modes. The modes have Bose–Einstein statistics, and the structure is frozen at every temperature. Anharmonicity, the long free paths of sound waves, any electrons' heat and a film's interfaces are left out.", "known_error": "It usually reads low, and it failed its check on films. For about 55 bulk oxide glasses at room temperature, it gave a median 0.8 of the measured value, and 0.65 to 1.1 for eight in ten. About a quarter of those were measured as diffusivities, which we multiplied by our own heat capacities. For 19 oxide and nitride films the median was 0.8 too, but that range was 0.5 to 1.6, and it predicted the changes between one laboratory's films no better than assuming none. In–Zn and In–Ga–Zn oxides read 0.45 to 0.75, and no oxide of Hf or Zr could be checked. Other temperatures are nearly unchecked, and the cold values can be much lower still, as Si₃N₄'s was at 100 K.", "at_300_k_w_per_m_k": 0.757, "along_x_y_and_z_at_300_k_w_per_m_k": [0.77, 0.753, 0.748], "by_temperature_w_per_m_k": {"100 K": 0.375, "150 K": 0.515, "200 K": 0.62, "250 K": 0.699, "300 K": 0.757, "400 K": 0.832, "500 K": 0.875, "600 K": 0.901}}, "dielectric_response": {"method": "Perturbation theory in r²SCAN+rVV10 by our DFT code, on a shifted 2×2×2 mesh, with the ions' part from the harmonic modes at Γ. One soft mode can dominate that part in a cell.", "known_error": "These weren't themselves checked against measurements. In 356 oxide cells both constants were a median 2% above those of a method in VASP, whose static constant erred by about 25% against measured oxides. That one was 1.6 to 1.8 times too high for five of nine films with much La or Zr, and only 0.4 to 0.6 of the four highest measured constants, those of Nb₂O₅, SrTa₂O₆, LaLuO₃ and a bismuth borate.", "electronic_dielectric_constant": 3.99, "static_dielectric_constant": 16.9, "mean_born_charges_e": {"Al": 2.93, "Hf": 4.94, "O": -2.35, "Ta": 5.85}}, "run_times": ["r²SCAN+rVV10 relaxation, perturbation theory with a field and Allen–Feldman sums in our DFT code (101 atoms): 701 s on 16 vCPUs (AMD EPYC)."]}